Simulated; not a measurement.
{"formula": "BiScSe", "space_group": "P4/nmm", "property": "plasma frequency and Fermi velocity", "method": {"name": "r²SCAN+rVV10", "program": "The DFT code and BoltzTraP2 26.3.1", "known_error": "In our tests on 28 metals, its plasma frequencies missed the measured ones by 13% in the median and were mostly too high, most of all in the magnets Fe and FeSn, at 1.7 and 2.6 times the measured."}, "notes": ["BoltzTraP2 interpolated the bands from 140 irreducible k-points. The sums over the Fermi surface are at 300 K, without spin–orbit coupling. The plasma frequency is Drude's, unscreened. All electrons are taken to have one mean free path λ, which isn't calculated. Correlations that make electrons heavier are left out."], "structure": {"origin_choice": 2, "cell": {"a": 3.868, "c": 10.109}, "sites": [["Bi", "2c", 0.25, 0.25, 0.07], ["Sc", "2c", 0.25, 0.25, 0.3774], ["Se", "2c", 0.25, 0.25, 0.6441]], "relaxed_in": "r²SCAN+rVV10", "starting_structure": "a calculated one from the Alexandria database"}, "values": {"plasma_frequency_eV": 5.03, "rms_fermi_velocity_1e5_m_per_s": 7.3, "resistivity_times_mean_free_path_1e-16_ohm_m2": 15.3, "lowest_plasma_frequency_eV": 1.44, "highest_plasma_frequency_eV": 6.07, "resistivity_times_mean_free_path_along_best_axis_1e-16_ohm_m2": 10.6, "resistivity_times_mean_free_path_along_worst_axis_1e-16_ohm_m2": 134}, "ground_state": {"method": "r²SCAN+rVV10", "program": "dft", "energy_above_hull_meV_per_atom": 111, "magnetic_order": "none"}, "notes_on_the_results": {"notes": ["The plasma frequency is 6.07 eV in the ab plane and 1.44 along c, with a root mean square of 5.03. On their own k-mesh, these sums have 0.46 states per eV and atom at the Fermi level.", "The resistivity times λ is 10.6 × 10⁻¹⁶ Ω m² in the ab plane and 134 along c, with a harmonic mean of 15.3."]}, "run_times": {"this_property": ["r²SCAN+rVV10 single point with band energies, 2 runs (6 atoms, 294 k-points): 15 s (bands at 60 k-points) and 20 s (bands at 140 k-points) on 4 vCPUs (AMD EPYC).", "r²SCAN+rVV10 single point with band energies (6 atoms, 294 k-points, bands at 320 k-points): 13 s on 16 vCPUs (AMD EPYC).", "BoltzTraP2, band interpolation and Boltzmann transport, 2 runs (6 atoms): 4 s (6 bands, 140 irreducible k-points) and 5 s (5 bands, 60 irreducible k-points) on 4 vCPUs (AMD EPYC).", "Together these used 6.4 vCPU-minutes."]}}